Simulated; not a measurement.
{"formula": "CdTe", "space_group": "F-43m", "property": "a dopant's or impurity's charge states, levels and formation energy", "of": {"defect": "Mo on Cd's site"}, "series": ["Guests on Cd's site in CdTe (F-43m)", "Mo on Cd's site in different crystals"], "results": {"r²SCAN+rVV10": {"method": {"name": "r²SCAN+rVV10 supercell at one k-point, searched from several starting structures in PBEsol, with more supplied afterwards, corrected for its size, and set against HSE06's band edges, with the energies of the states that are stable or nearly so from a larger supercell of 128 atoms at four k-points", "program": "VASP 6.6.1 for the supercells and the alignment of the band edges, and our DFT code for the host's permittivities, gap in HSE06 and competing phases, with our own scripts for the search, the relaxations and the size correction", "known_error": "As it's run here, against 33 measured levels of 4d and 5d metals on a site (21 in Si or Ge), this method was 0.18 eV off on average, or 14% of the gap (35% at worst), and mostly too high, where guessing mid-gap is 26% off. Any that it didn't find in the gap (5) count as at its edge. That passed our mark. The tests of the method as it's run here weren't blind: the calculation, and our rules for which values count, were refined after results on those cases had been seen, though nothing was fitted to them. Formation energies were checked only for 8 interstitial 3d metals in Si, and were 0.43 eV (16%) from measured ones on average, and mostly too low.", "formation_energies": "They are VASP's, all lowered by 0.01 eV, which is our DFT code's difference from it on single points at a charge of +1, each with its own elements. That is because VASP's PAW files here are lighter."}, "values": {"host_band_gap_in_HSE06_eV": 1.57, "stable_charges": [2, 1, 0], "transition_levels": [{"charges": "+2/+1", "above_valence_band_eV": 0.55, "below_conduction_band_eV": 1.02}, {"charges": "+1/0", "above_valence_band_eV": 1.02, "below_conduction_band_eV": 0.55}], "formation_energy_with_fermi_level_at_valence_band_top_eV": {"+2": 1.13, "+1": 1.68, "0": 2.7, "-1": 4.3, "-2": 6.68}, "formation_energy_with_fermi_level_in_mid_gap_eV": 2.46, "growth_for_these_energies": {"favours_the_defect": "most", "chemical_potentials_from_elements_at_0_K_eV": {"Mo": 0.0, "Cd": -0.52}, "in_equilibrium_with": ["elemental Mo", "solid Mo₃Te₄ from the Materials Project"]}, "unpaired_electrons": {"+2": 2, "+1": 3, "0": 4}, "capture_of_a_carrier": {"charge_before": 0, "captures": "hole", "zero_phonon_line_eV": 1.02, "relaxation_energy_eV": 0.24, "mean_phonon_energy_meV": 16, "huang_rhys_factor": 15.4, "classical_barrier_to_nonradiative_capture_eV": 0.63, "emission_peak_if_radiative_eV": 0.78, "emission_width_at_300_K_eV": 0.27}}, "bader_charges": {"method": "Bader's partition of r²SCAN+rVV10's density in our DFT code, on VASP's structures and spins, in units of e. They are usually much smaller than formal charges.", "by_the_cell's_charge": {"+2": {"guest": 0.95, "atom_that_it_replaces": 0.61, "nearest_neighbours": [{"element": "Te", "count": 4, "mean_charge": -0.55, "in_the_perfect_crystal": -0.61}]}, "+1": {"guest": 0.9, "atom_that_it_replaces": 0.61, "nearest_neighbours": [{"element": "Te", "count": 4, "mean_charge": -0.6, "in_the_perfect_crystal": -0.61}]}, "0": {"guest": 0.77, "atom_that_it_replaces": 0.61, "nearest_neighbours": [{"element": "Te", "count": 4, "mean_charge": -0.64, "in_the_perfect_crystal": -0.61}]}}}, "second_code": {"method": "Our DFT code repeated the stable states in r²SCAN+rVV10 as single points on VASP's structures and spins, with its own PAW files and its own energies of the elements. It then searched each for a lower electronic state, with the spin free and the atoms held. The structures, the band edges, any change in a larger supercell and any hydrogen-like estimate are taken from the first calculation, so those aren't checked.", "levels_above_valence_band": {"(+2/+1)": {"VASP_eV": 0.55, "dft_eV": 0.55, "difference_as_percent_of_the_gap": 0.0}, "(+1/0)": {"VASP_eV": 1.02, "dft_eV": 1.02, "difference_as_percent_of_the_gap": -0.2}}, "formation_energy_from_the_elements_in_mid_gap": {"VASP_eV": 3.0, "dft_eV": 2.99, "difference_as_percent": -0.2}, "search_by_charge": {"+2": "It found no state more than 0.05 eV lower.", "+1": "It found no state more than 0.05 eV lower.", "0": "It found no state more than 0.05 eV lower."}}}, "HSE06": {"method": {"name": "HSE06 supercell at one k-point, with the atoms relaxed from where r²SCAN+rVV10 left them after a search in PBEsol, and from the structures that were supplied afterwards, and corrected for its size, with r²SCAN+rVV10's changes of energy in a larger supercell of 128 atoms at four k-points", "program": "Our DFT code, after the semilocal runs in VASP 6.6.1, with our own scripts for the search, the relaxations and the size correction", "known_error": "As it's run here, against 33 measured levels of 4d and 5d metals on a site (21 in Si or Ge), this method was 0.12 eV off on average, or 10% of the gap (32% at worst), and mostly too high, where guessing mid-gap is 26% off. Any that it didn't find in the gap (6) count as at its edge. That passed our mark. The tests of the method as it's run here weren't blind: the calculation, and our rules for which values count, were refined after results on those cases had been seen, though nothing was fitted to them."}, "values": {"host_band_gap_eV": 1.57, "stable_charges": [2, 1, 0], "transition_levels": [{"charges": "+2/+1", "above_valence_band_eV": 0.38, "below_conduction_band_eV": 1.19}, {"charges": "+1/0", "above_valence_band_eV": 0.85, "below_conduction_band_eV": 0.72}]}}, "DD-RSH-CAM": {"method": {"name": "DD-RSH-CAM supercell at one k-point, with the atoms relaxed from where r²SCAN+rVV10 left them after a search in PBEsol, and from the structures that were supplied afterwards, and corrected for its size, with r²SCAN+rVV10's changes of energy in a larger supercell of 128 atoms at four k-points", "program": "Our DFT code, after the semilocal runs in VASP 6.6.1, with our own scripts for the search, the relaxations and the size correction", "known_error": "As it's run here, against 31 measured levels of 4d and 5d metals on a site (21 in Si or Ge), this method was 0.17 eV off on average, or 13% of the gap (32% at worst), and mostly too high, where guessing mid-gap is 25% off. Any that it didn't find in the gap (6) count as at its edge. That passed our mark. It gave no value for 2 more. The tests of the method as it's run here weren't blind: the calculation, and our rules for which values count, were refined after results on those cases had been seen, though nothing was fitted to them."}, "values": {"host_band_gap_eV": 1.96, "stable_charges": [2, 1, 0, -1], "transition_levels": [{"charges": "+2/+1", "above_valence_band_eV": 0.41, "below_conduction_band_eV": 1.56}, {"charges": "+1/0", "above_valence_band_eV": 0.93, "below_conduction_band_eV": 1.03}, {"charges": "0/-1", "above_valence_band_eV": 1.75, "below_conduction_band_eV": 0.21}], "capture_of_a_carrier": {"check_of_the_relaxation_energy": {"method": "r²SCAN+rVV10 in VASP, on its own structures, corrected for each cell's size", "in_the_first_supercell_at_one_k_point_eV": 0.21, "in_128_atoms_with_four_k_points_eV": 0.23}, "charge_before": 1, "captures": "electron", "zero_phonon_line_eV": 1.03, "relaxation_energy_eV": 0.3, "mean_phonon_energy_meV": 15, "huang_rhys_factor": 19.7, "classical_barrier_to_nonradiative_capture_eV": 0.43, "emission_peak_if_radiative_eV": 0.73, "emission_width_at_300_K_eV": 0.3}}}}, "formation_energy_from_the_elements_in_mid_gap": {"about": "The guest comes from its element at 0 K, and any atom that it replaces returns to its own, so no compound limits their chemical potentials. The Fermi level is in the middle of HSE06's gap, and each method has its own lowest charge there. The elements have r²SCAN's structures and magnetic orders in each method, but for weak moments and moves worth under 0.05 eV, and any change that r²SCAN found in a larger supercell is added in each. Unless it's noted otherwise, the r²SCAN and rev-vdW-DF2 values are VASP's, shifted by our DFT code's difference from it on single points in r²SCAN. The HSE06 value comes from the same code and supercells as its levels, with no dispersion forces. The rev-vdW-DF2 value comes from single points in VASP on r²SCAN's structures and spins, at each charge within 0.5 eV of the lowest in r²SCAN. HSE06's and rev-vdW-DF2's formation energies haven't been checked against measurements. HSE06's value rests on elemental Mo, and a hybrid is poorly suited to a metal with partly filled d bands.", "r²SCAN+rVV10": {"program": "VASP, shifted towards our DFT code", "charge": 1, "energy_eV": 2.99}, "HSE06": {"program": "our DFT code", "charge": 1, "energy_eV": 2.9, "by_charge_with_fermi_level_at_valence_band_top_eV": {"+2": 1.73, "+1": 2.12, "0": 2.97}}, "rev-vdW-DF2": {"program": "VASP, shifted towards our DFT code", "charge": 1, "energy_eV": 3.26}, "agreement": {"on_the_sign": "they agree", "spread_eV": 0.36, "spread_as_percent_of_the_mean_size": 12}}, "explaining_quantities": {"about": "These are for the first supercell, and the charges that came out stable, except those whose energy is only an estimate. Each functional relaxes from the last one's structure, and stops once it's predicted to gain under 8 meV more (16 in r²SCAN, after its first step), so distances may be a few hundredths of an Å off its own minimum, or still the last one's. One k-point can split bonds that should be equal, by as much as 6% for a soft centre in a narrow gap, and so a splitting of that size doesn't show a real distortion. A guest's move off its site may be false too. Orbitals are Kohn–Sham ones at the supercell's one k-point, which misses the band edges, and count from that functional's own valence-band top with no correction for the cell's charge, so they aren't transition levels. The nearest atoms needn't all be bonded.", "host_band_edges_on_r²SCAN+rVV10's_structure_with_the_mean_potentials_aligned": {"r²SCAN+rVV10": {"valence_band_top_eV": 0.0, "conduction_band_bottom_eV": 1.17}, "HSE06": {"valence_band_top_eV": -0.25, "conduction_band_bottom_eV": 1.32}}, "host_static_permittivity_in_r²SCAN_principal_values": [10.4, 10.4, 10.4], "r²SCAN+rVV10": {"moments_and_shares": "within VASP's atomic spheres", "nearest_atoms_of_the_replaced_atom_Å": {"Te": [2.81, 2.82, 2.83, 2.83]}, "by_charge": {"+2": {"nearest_atoms_Å": {"Te": [2.66, 2.66, 2.67, 2.67]}, "guest_off_its_site_Å": 0.07, "largest_move_of_a_host_atom_Å": 0.21, "the_cell's_moment_μB": 2, "moment_on_the_guest_μB": 1.77, "highest_filled_orbital": {"eV": -0.18, "percent_on_the_guest": 6}, "lowest_empty_orbital": {"eV": 0.76, "percent_on_the_guest": 63}}, "+1": {"nearest_atoms_Å": {"Te": [2.73, 2.73, 2.73, 2.73]}, "guest_off_its_site_Å": 0.09, "largest_move_of_a_host_atom_Å": 0.15, "the_cell's_moment_μB": 3, "moment_on_the_guest_μB": 2.49, "highest_filled_orbital": {"eV": 0.34, "percent_on_the_guest": 60}, "lowest_empty_orbital": {"eV": 1.0, "percent_on_the_guest": 64}}, "0": {"nearest_atoms_Å": {"Te": [2.77, 2.77, 2.79, 2.8]}, "guest_off_its_site_Å": 0.07, "largest_move_of_a_host_atom_Å": 0.12, "the_cell's_moment_μB": 4, "moment_on_the_guest_μB": 3.11, "highest_filled_orbital": {"eV": 0.91, "percent_on_the_guest": 66}, "lowest_empty_orbital": {"eV": 1.29, "percent_on_the_guest": 68}}}}, "HSE06": {"moments_and_shares": "Hirshfeld's and Voronoi's, in our DFT code", "nearest_atoms_of_the_replaced_atom_Å": {"Te": [2.81, 2.82, 2.83, 2.83]}, "by_charge": {"+2": {"nearest_atoms_Å": {"Te": [2.63, 2.63, 2.64, 2.64]}, "guest_off_its_site_Å": 0.07, "largest_move_of_a_host_atom_Å": 0.24, "the_cell's_moment_μB": 2, "moment_on_the_guest_μB": 1.76, "highest_filled_orbital": {"eV": -0.22, "percent_on_the_guest": 3}, "lowest_empty_orbital": {"eV": 1.21, "percent_on_the_guest": 45}}, "+1": {"nearest_atoms_Å": {"Te": [2.7, 2.7, 2.7, 2.71]}, "guest_off_its_site_Å": 0.1, "largest_move_of_a_host_atom_Å": 0.19, "the_cell's_moment_μB": 3, "moment_on_the_guest_μB": 2.57, "highest_filled_orbital": {"eV": 0.15, "percent_on_the_guest": 38}, "lowest_empty_orbital": {"eV": 1.46, "percent_on_the_guest": 49}}, "0": {"nearest_atoms_Å": {"Te": [2.75, 2.75, 2.8, 2.8]}, "guest_off_its_site_Å": 0.04, "largest_move_of_a_host_atom_Å": 0.12, "the_cell's_moment_μB": 4, "moment_on_the_guest_μB": 3.31, "highest_filled_orbital": {"eV": 0.68, "percent_on_the_guest": 45}, "lowest_empty_orbital": {"eV": 1.83, "percent_on_the_guest": 56}}}}, "DD-RSH-CAM": {"moments_and_shares": "Hirshfeld's and Voronoi's, in our DFT code", "nearest_atoms_of_the_replaced_atom_Å": {"Te": [2.81, 2.82, 2.83, 2.83]}, "by_charge": {"+2": {"nearest_atoms_Å": {"Te": [2.62, 2.63, 2.63, 2.63]}, "guest_off_its_site_Å": 0.07, "largest_move_of_a_host_atom_Å": 0.24, "the_cell's_moment_μB": 2, "moment_on_the_guest_μB": 1.89, "highest_filled_orbital": {"eV": -0.22, "percent_on_the_guest": 1}, "lowest_empty_orbital": {"eV": 1.48, "percent_on_the_guest": 44}}, "+1": {"nearest_atoms_Å": {"Te": [2.7, 2.7, 2.71, 2.72]}, "guest_off_its_site_Å": 0.11, "largest_move_of_a_host_atom_Å": 0.19, "the_cell's_moment_μB": 3, "moment_on_the_guest_μB": 2.68, "highest_filled_orbital": {"eV": 0.0, "percent_on_the_guest": 31}, "lowest_empty_orbital": {"eV": 1.76, "percent_on_the_guest": 48}}, "0": {"nearest_atoms_Å": {"Te": [2.75, 2.76, 2.81, 2.82]}, "guest_off_its_site_Å": 0.04, "largest_move_of_a_host_atom_Å": 0.12, "the_cell's_moment_μB": 4, "moment_on_the_guest_μB": 3.4, "highest_filled_orbital": {"eV": 0.55, "percent_on_the_guest": 40}, "lowest_empty_orbital": {"eV": 2.2, "percent_on_the_guest": 56}}, "-1": {"nearest_atoms_Å": {"Te": [2.81, 2.82, 2.83, 2.83]}, "guest_off_its_site_Å": 0.03, "largest_move_of_a_host_atom_Å": 0.09, "the_cell's_moment_μB": 5, "moment_on_the_guest_μB": 4.04, "highest_filled_orbital": {"eV": 1.25, "percent_on_the_guest": 50}, "lowest_empty_orbital": {"eV": 2.99, "percent_on_the_guest": 1}}}}}, "structure": {"host": {"relaxed_in": "r²SCAN+rVV10", "relaxed_by": "our DFT code", "cell": {"a": 6.517}, "sites": [["Cd", "4a", 0, 0, 0], ["Te", "4c", 0.25, 0.25, 0.25]], "starting_structure": "a measured one from the Crystallography Open Database"}, "defect_in_r²SCAN+rVV10": {"supercell_vectors_Å": [[9.775, 0.0, -9.775], [0.0, 9.775, -9.775], [9.775, 9.775, 0.0]], "the_16_nearest_atoms_from_the_guest_by_charge_Å": {"+2": [["Te", 1.51, 1.59, 1.51], ["Te", -1.51, 1.6, -1.5], ["Te", -1.56, -1.49, 1.58], ["Te", 1.58, -1.49, -1.56], ["Cd", -3.29, -3.22, -0.05], ["Cd", -0.04, -3.22, -3.29], ["Cd", 3.31, -3.21, 0.07], ["Cd", 0.07, -3.22, 3.31], ["Cd", -3.27, 0.03, -3.27], ["Cd", 3.29, 0.03, 3.3], ["Cd", -3.29, 0.15, 3.31], ["Cd", 3.31, 0.15, -3.29], ["Cd", 0.08, 3.37, -3.28], ["Cd", -3.29, 3.37, 0.08], ["Cd", -0.06, 3.37, 3.3], ["Cd", 3.3, 3.37, -0.06]], "+1": [["Te", -1.65, 1.4, -1.66], ["Te", 1.53, -1.64, -1.55], ["Te", -1.55, -1.64, 1.53], ["Te", 1.64, 1.42, 1.66], ["Cd", -3.27, 3.16, 0.01], ["Cd", 3.27, 3.17, -0.01], ["Cd", 0.01, 3.17, -3.28], ["Cd", -0.01, 3.17, 3.29], ["Cd", 3.26, -0.05, -3.27], ["Cd", -3.27, -0.05, 3.27], ["Cd", 3.26, -3.33, 0.03], ["Cd", 0.02, -3.33, 3.26], ["Cd", -3.27, -3.33, -0.03], ["Cd", -0.03, -3.34, -3.27], ["Cd", 3.33, -0.14, 3.34], ["Cd", -3.34, -0.14, -3.34]], "0": [["Te", 1.53, -1.68, -1.57], ["Te", -1.54, -1.7, 1.56], ["Te", 1.64, 1.53, 1.66], ["Te", -1.64, 1.52, -1.68], ["Cd", -3.25, 3.16, -0.05], ["Cd", 3.26, 3.17, 0.04], ["Cd", -3.22, -0.07, 3.23], ["Cd", 3.23, -0.06, -3.24], ["Cd", -0.02, 3.19, -3.29], ["Cd", 0.02, 3.2, 3.28], ["Cd", 3.23, -3.3, -0.01], ["Cd", -3.24, -3.31, -0.01], ["Cd", 0.02, -3.32, 3.26], ["Cd", -0.02, -3.32, -3.27], ["Cd", 3.29, -0.09, 3.3], ["Cd", -3.3, -0.1, -3.31]]}}}, "notes": {"on all the methods": ["Charges from +4 to −4 were calculated, in a supercell of 54 atoms whose images lie 13.8 Å apart. There, at one mean-value k-point, away from Γ, VASP relaxed 57 defect structures with PBEsol, and then, with r²SCAN+rVV10, the best at each charge that the defect held. A relaxation stops, often at its first step in the second functional, once it is predicted to gain under 4 meV more in the first or 8 meV in the second (16 after its first step), and that gain is counted. One that runs out of steps may have up to 50 meV left. The size correction (after Kumagai and Oba) uses a static permittivity of 10.4. Of the structures in PBEsol, 16 began from random distortions, at charges of +2, +1, 0 and −1. Where PBEsol left other forms near the best there, the lowest few were relaxed in r²SCAN+rVV10 too. That stage found no clearly lower state that is counted. Afterwards the best structure was relaxed again in r²SCAN+rVV10 with another net moment: 4 μB at 0, 5 μB at −1 and 4 μB at −2. Such starting structures were picked by the spins that a hybrid or a second code had found in a first pass, by close d orbitals, or by the next charge's new spin. That gave a lower state, in the first supercell by 0.41 eV at 0 (from 2 to 4 μB) and 0.63 eV at −1 (from 3 to 5 μB). With 4 μB at −2 it came to no usable end. After all that, one more structure was supplied, since other runs of ours suggested a lower state or a further stable charge. At −2 there was one from a separate search of ours for the same defect, in r²SCAN and HSE06, whose moves of the atoms were copied from a wider supercell. That one was relaxed in r²SCAN+rVV10 in the first supercell and, if it was sound there, in the larger one, which decides. That lowered r²SCAN+rVV10's own state by 0.95 eV at −2. No such find was supplied at other charges, whose changes in the larger supercell stay as they were.", "Only the nearest neighbours are listed, so longer bonds may be left out.", "Every value leaves out spin–orbit coupling, which in r²SCAN+rVV10 narrows the host's gap by 0.26 eV (22%).", "The host was relaxed with its symmetry kept. On a coarser k-mesh that both codes took, VASP's gap with the supercell's PAW files differs from our DFT code's in HSE06 by −0.092 eV (−5.8%), and in DD-RSH-CAM by −0.060 eV (−3.1%). The conduction-band bottom is set by our DFT code's gap, so depths below it from VASP's cells would change by as much against VASP's own.", "DD-RSH-CAM's share of exact exchange comes from the electronic permittivity in r²SCAN, and wasn't made self-consistent. Fitted to the screening in the random-phase approximation on r²SCAN's bands, its inverse range is 1.14 Å⁻¹.", "The search can still miss a lower structure. In 91 settled defects of a random sample, twelve further random starting structures at each charge that they held lowered the least energy at some Fermi level by over 0.1 eV in 11, in r²SCAN's first supercell. The median of those falls was 0.4 eV (17% of the gap), and the largest 1.9 eV. Counting unstable charges too, 27 of 424 states fell by over 0.1 eV. This record's values include no such further random structures.", "To scale any error here, 0.1 eV is 6.3% of this crystal's gap in HSE06. The tests and other runs of ours that the methods' notes cite mostly used earlier builds of the programs."], "on r²SCAN+rVV10": ["Aligned by the mean electrostatic potential, HSE06's valence-band top lies 0.25 eV below r²SCAN+rVV10's, and its conduction-band bottom 0.15 eV above r²SCAN+rVV10's, whose gap is 1.17 eV with the supercell's settings. Unless it is said below, a deep level stays put while those edges move, so its depth changes by that edge's shift.", "With r²SCAN+rVV10, VASP also relaxed the states that are stable or nearly so in a larger supercell, of 128 atoms whose images lie 18.4 Å apart, and corrected them likewise. That changed their energies by −0.01 eV at +2, +0.10 eV at +1, +0.06 eV at 0, −0.02 eV at −1 and +0.03 eV at −2. In that cell they and the perfect crystal were last relaxed with four k-points in place of one, which by itself changed their energies by up to 0.05 eV. The results include those changes, while the structures and the relaxation that follows a capture are the first cell's. Any other charge takes the change of the nearest one that was repeated. Counting from the valence-band top, the first cell alone gave (+2/+1) at 0.44 eV; (+1/0) at 1.06 eV. A still larger cell might move (+2/+1) and the formation energy by up to as much again, either way.", "No negative state was found to be stable in the gap (though the crossing (0/−1) lies only 0.03 eV inside the conduction band).", "At a charge of +2, with two unpaired electrons and 88% of the atoms' spin on one Mo, it has 4 Te at 2.67 Å, where Cd had 4 Te at 2.82 Å. At a charge of +1, with three unpaired electrons and 89% of the atoms' spin on one Mo, it has 4 Te at 2.73 Å, where Cd had 4 Te at 2.82 Å. At a charge of 0, with four unpaired electrons and 91% of the atoms' spin on one Mo, it has 4 Te at 2.77 to 2.80 Å, where Cd had 4 Te at 2.82 Å.", "At a charge of 0 the defect can capture a hole from the valence-band top, which frees 1.02 eV. The atoms then move, by 2.9 amu^½ Å in mass-weighted distance, and give 0.24 eV to phonons, so the emission peaks at 0.78 eV. Of that relaxation, 0.06 eV is the correction for the cell's size, mostly for the ions' polarisation beyond it. The motion and its forces are only those within the cell. By the forces that set off that motion, the phonons' mean energy is 16 meV, and so the Huang–Rhys factor is 15. That makes the band 0.14 eV wide at half its height in the cold, and 0.27 eV at 300 K. The two states' parabolas cross 0.63 eV up, which is the classical barrier to capture without light. Any error in HSE06's gap passes into these energies. Stiff modes rule the phonons' mean energy, so the Huang–Rhys factor is a lower bound. This isn't the light of a transition within Mo's own d or f shells, which wasn't calculated. In our tests of an earlier version of this method in GaN, emission peaks were 0.15 to 0.9 eV too low, or 4 to 26% of its gap. This capture's relaxation rests on one k-point in the first supercell, and has no usable check on more. ", "Where Mo has a partly filled d or f shell, its levels are less sure, since r²SCAN misplaces such a shell.", "With the Fermi level at the valence-band top, the formation energy is 2.43 eV at a charge of +4 and 13.86 eV at −4. By these runs those charges are never stable, and in a larger cell the defect may not keep them.", "The chemical potentials rest on energies at 0 K in r²SCAN+rVV10, by our DFT code, of the elements, the host and any competing phases, each relaxed within its symmetry and searched for lower magnetic states in small cells. Those phases were picked from lists of known and predicted crystals by earlier calculations and learned potentials' estimates, so one may have been missed. Unmeasured cells that seem to be only the host with a little of the guest weren't counted."], "on HSE06": ["Our DFT code then relaxed the perfect cell and twelve of the defect's structures in HSE06, on the same lattice but without dispersion forces. The perfect cell's atoms hardly moved. The valence-band top is the perfect cell's highest level, moved by HSE06's step from its k-point to the true top, and the gap of 1.6 eV is HSE06's by our DFT code.", "At each structure's end our DFT code searched for a lower electronic state, with the net spin free. The atoms were held in that search, so it can miss a state that is lower only once they have moved. For the states that count it found none more than 0.03 eV lower.", "Last, this hybrid relaxed the defect straight from each supplied structure. At −2 that gave the state that counts, whose gain on relaxing is from there.", "With r²SCAN+rVV10, VASP also relaxed the states that are stable or nearly so in a larger supercell, of 128 atoms whose images lie 18.4 Å apart, and corrected them likewise. That changed their energies by −0.01 eV at +2, +0.10 eV at +1, +0.06 eV at 0, −0.02 eV at −1 and +0.03 eV at −2. In that cell they and the perfect crystal were last relaxed with four k-points in place of one, which by itself changed their energies by up to 0.05 eV. HSE06 wasn't run in that cell, and its energies at those charges are given the same changes. A still larger cell might move a level by up to as much again, either way. Any other charge takes the change of the nearest one that was repeated.", "As the Fermi level rises through the gap, the defect's charge goes from +2 to +1, then 0. (+2/+1) lies 0.38 eV above the valence-band top and 1.19 eV below the conduction-band bottom. (+1/0) lies 0.85 eV above the valence-band top and 0.72 eV below the conduction-band bottom. No negative state was found to be stable in the gap (though the crossing (0/−1) lies only 0.02 eV inside the conduction band).", "Counting from the valence-band top, the study from r²SCAN+rVV10's energies, in the same gap, has (+2/+1) at 0.55 eV; (+1/0) at 1.02 eV.", "At a charge of +2, with two unpaired electrons and 86% of the atoms' spin on one Mo, it has 4 Te at 2.63 Å, where Cd had 4 Te at 2.82 Å. At a charge of +1, with three unpaired electrons and 85% of the atoms' spin on one Mo, it has 4 Te at 2.71 Å, where Cd had 4 Te at 2.82 Å. At a charge of 0, with four unpaired electrons and 82% of the atoms' spin on one Mo, it has 4 Te at 2.75 to 2.80 Å, where Cd had 4 Te at 2.82 Å.", "The defect's own relaxation in HSE06 gained 0.05 eV at +4, 0.01 eV at +2, 0.01 eV at +1, 0.02 eV at 0, 0.01 eV at −1, 0.17 eV at −2 and 0.01 eV at −4.", "At a charge of 0 the defect can capture a hole from the valence-band top, which frees 0.85 eV. The atoms then move, by 3.5 amu^½ Å in mass-weighted distance, and give 0.25 eV to phonons, so the emission peaks at 0.60 eV. Of that relaxation, 0.07 eV is the correction for the cell's size, mostly for the ions' polarisation beyond it. The motion and its forces are only those within the cell. By the forces that set off that motion, the phonons' mean energy is 15 meV, and so the Huang–Rhys factor is 16. That makes the band 0.15 eV wide at half its height in the cold, and 0.27 eV at 300 K. The two states' parabolas cross 0.37 eV up, which is the classical barrier to capture without light. Any error in HSE06's gap passes into these energies. Stiff modes rule the phonons' mean energy, so the Huang–Rhys factor is a lower bound. This isn't the light of a transition within Mo's own d or f shells, which wasn't calculated. This hybrid's light, as it's calculated here, wasn't checked against measurement. This capture's relaxation rests on one k-point in the first supercell, and has no usable check on more. ", "Where Mo has a partly filled d or f shell, its levels are less sure, since its starting structures and spins come mostly from semilocal functionals, and a hybrid too can misplace such a shell."], "on DD-RSH-CAM": ["Our DFT code then relaxed the perfect cell and twelve of the defect's structures in DD-RSH-CAM, on the same lattice but without dispersion forces. The perfect cell's atoms hardly moved. The valence-band top is the perfect cell's highest level, moved by DD-RSH-CAM's step from its k-point to the true top, and the gap of 2.0 eV is DD-RSH-CAM's by our DFT code. DD-RSH-CAM's share of exact exchange falls from 100% at short range to 13% at long range, which is the inverse of the crystal's electronic permittivity, and is half way between at 0.4 Å.", "At each structure's end our DFT code searched for a lower electronic state, with the net spin free. The atoms were held in that search, so it can miss a state that is lower only once they have moved. At a charge of −4 it found a state 0.13 eV lower, with a net moment of 2.0 μB, which isn't counted, since a carrier is in a band or a wide orbital there, which gains too much by exchange with itself in so small a cell.", "Last, this hybrid relaxed the defect straight from each supplied structure. At −2 that gave the state that counts, whose gain on relaxing is from there.", "With r²SCAN+rVV10, VASP also relaxed the states that are stable or nearly so in a larger supercell, of 128 atoms whose images lie 18.4 Å apart, and corrected them likewise. That changed their energies by −0.01 eV at +2, +0.10 eV at +1, +0.06 eV at 0, −0.02 eV at −1 and +0.03 eV at −2. In that cell they and the perfect crystal were last relaxed with four k-points in place of one, which by itself changed their energies by up to 0.05 eV. DD-RSH-CAM wasn't run in that cell, and its energies at those charges are given the same changes. A still larger cell might move a level by up to as much again, either way. Any other charge takes the change of the nearest one that was repeated.", "As the Fermi level rises through the gap, the defect's charge goes from +2 to +1, then 0, then −1. (+2/+1) lies 0.41 eV above the valence-band top and 1.56 eV below the conduction-band bottom. (+1/0) lies 0.93 eV above the valence-band top and 1.03 eV below the conduction-band bottom. (0/−1) lies 1.75 eV above the valence-band top and 0.21 eV below the conduction-band bottom.", "Counting from the valence-band top, the study from r²SCAN+rVV10's energies, in HSE06's gap of 1.6 eV, has (+2/+1) at 0.55 eV; (+1/0) at 1.02 eV. That puts (+2/+1) 1.02 eV and (+1/0) 0.56 eV below HSE06's conduction-band bottom.", "At a charge of +2, with two unpaired electrons and 90% of the atoms' spin on one Mo, it has 4 Te at 2.63 Å, where Cd had 4 Te at 2.82 Å. At a charge of +1, with three unpaired electrons and 88% of the atoms' spin on one Mo, it has 4 Te at 2.71 Å, where Cd had 4 Te at 2.82 Å. At a charge of 0, with four unpaired electrons and 85% of the atoms' spin on one Mo, it has 4 Te at 2.75 to 2.82 Å, where Cd had 4 Te at 2.82 Å. At a charge of −1, with five unpaired electrons and 81% of the atoms' spin on one Mo, it has 4 Te at 2.82 Å, where Cd had 4 Te at 2.82 Å.", "The defect's own relaxation in DD-RSH-CAM gained 0.05 eV at +4, 0.01 eV at +2, 0.01 eV at +1, 0.02 eV at 0, 0.01 eV at −1, 0.18 eV at −2 and 0.01 eV at −4.", "At a charge of +1 the defect can capture an electron from the conduction-band bottom, which frees 1.03 eV. The atoms then move, by 3.7 amu^½ Å in mass-weighted distance, and give 0.30 eV to phonons, so the emission peaks at 0.73 eV. Of that relaxation, 0.06 eV is the correction for the cell's size, mostly for the ions' polarisation beyond it. The motion and its forces are only those within the cell. By the forces that set off that motion, the phonons' mean energy is 15 meV, and so the Huang–Rhys factor is 20. That makes the band 0.16 eV wide at half its height in the cold, and 0.30 eV at 300 K. The two states' parabolas cross 0.43 eV up, which is the classical barrier to capture without light. Any error in DD-RSH-CAM's gap passes into these energies. Stiff modes rule the phonons' mean energy, so the Huang–Rhys factor is a lower bound. This isn't the light of a transition within Mo's own d or f shells, which wasn't calculated. This hybrid's light, as it's calculated here, wasn't checked against measurement.", "Where Mo has a partly filled d or f shell, its levels are less sure, since its starting structures and spins come mostly from semilocal functionals, and a hybrid too can misplace such a shell."]}, "run_times": ["HSE06 single point, with a search for lower states, in our DFT code, 2 runs (54 atoms): 442 to 1,092 s each on 8 vCPUs (AMD EPYC, Intel Xeon).", "HSE06 relaxation, with a search for lower states, in our DFT code, 12 runs (54 atoms): 151 to 2,957 s each on 8 vCPUs (AMD EPYC, Intel Xeon).", "HSE06 band edges of the host in our DFT code (2 atoms): 4 s on 16 vCPUs (AMD EPYC).", "DD-RSH-CAM single point, with a search for lower states, in our DFT code, 2 runs (54 atoms): 529 to 1,064 s each on 8 vCPUs (AMD EPYC).", "DD-RSH-CAM relaxation, with a search for lower states, in our DFT code, 12 runs (54 atoms): 184 to 4,144 s each on 8 vCPUs (AMD EPYC, Intel Xeon).", "DD-RSH-CAM band edges of the host in our DFT code (2 atoms): 7 s on 16 vCPUs (AMD EPYC).", "HSE06 relaxation, with a search for lower states, in our DFT code (54 atoms): 34 s on one H100.", "DD-RSH-CAM relaxation, with a search for lower states, in our DFT code (54 atoms): 53 s on one H100.", "HSE06 single point of a reference in our DFT code, 2 runs (1 to 2 atoms): 11 to 17 s each on 8 vCPUs (AMD EPYC).", "r²SCAN+rVV10 single point, with a search for lower states, in our DFT code, 4 runs (54 atoms): 64 to 528 s each on 8 vCPUs (AMD EPYC, Intel Xeon).", "r²SCAN+rVV10 single point of a reference in our DFT code, 2 runs (1 to 2 atoms): 4 s each on 8 vCPUs (AMD EPYC)."]}